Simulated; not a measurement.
{"formula": "Y2PtCuGa4", "space_group": "Amm2", "property": "plasma frequency and Fermi velocity", "method": {"name": "r²SCAN", "program": "The DFT code and BoltzTraP2 26.3.1", "known_error": "In our tests on 28 metals, its plasma frequencies missed the measured ones by 13% in the median and were mostly too high, most of all in the magnets Fe and FeSn, at 1.7 and 2.6 times the measured."}, "notes": ["BoltzTraP2 interpolated the bands from 240 irreducible k-points. The sums over the Fermi surface are at 300 K, without spin–orbit coupling. The plasma frequency is Drude's, unscreened. All electrons are taken to have one mean free path λ, which isn't calculated. Correlations that make electrons heavier are left out."], "structure": {"cell": {"a": 6.565, "b": 4.321, "c": 10.099}, "sites": [["Y", "2a", 0, 0, 0], ["Y", "2b", 0.5, 0, 0.1701], ["Pt", "2a", 0, 0, 0.2883], ["Cu", "2b", 0.5, 0, 0.8815], ["Ga", "4c", 0.2005, 0, 0.7161], ["Ga", "4c", 0.3074, 0, 0.4565]], "relaxed_in": "r²SCAN", "starting_structure": "a calculated one from the Open Quantum Materials Database"}, "values": {"plasma_frequency_eV": 3.32, "rms_fermi_velocity_1e5_m_per_s": 5.24, "resistivity_times_mean_free_path_1e-16_ohm_m2": 25.5, "lowest_plasma_frequency_eV": 2.57, "highest_plasma_frequency_eV": 3.8, "resistivity_times_mean_free_path_along_best_axis_1e-16_ohm_m2": 19.5, "resistivity_times_mean_free_path_along_worst_axis_1e-16_ohm_m2": 36.9}, "ground_state": {"method": "r²SCAN", "program": "dft", "energy_above_hull_meV_per_atom": 17, "magnetic_order": "none"}, "notes_on_the_results": {"notes": ["The plasma frequency is 3.80 eV along b, 3.47 along c and 2.57 along a, with a root mean square of 3.32. On their own k-mesh, these sums have 0.27 states per eV and atom at the Fermi level.", "The resistivity times λ is 19.5 × 10⁻¹⁶ Ω m² along b, 25.5 along c and 36.9 along a, with a harmonic mean of 25.5."]}, "run_times": {"this_property": ["r²SCAN single point with band energies (8 atoms, 288 k-points, bands at 108 k-points): 34 s on 4 vCPUs (AMD EPYC).", "r²SCAN single point with band energies, 2 runs (8 atoms, 288 k-points): 15 s (bands at 240 k-points) and 19 s (bands at 320 k-points) on 16 vCPUs (AMD EPYC).", "BoltzTraP2, band interpolation and Boltzmann transport, 2 runs (8 atoms, 5 bands): 4 s (108 irreducible k-points) and 4 s (240 irreducible k-points) on 4 vCPUs (AMD EPYC).", "Together these used 12 vCPU-minutes."]}}